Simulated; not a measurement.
{"formula": "Nb2VSe2S4", "space_group": "P3m1", "property": "band gap", "method": {"name": "HSE06, without phonons or spin–orbit coupling", "program": "dft", "known_error": "In our tests HSE06 left no gap in two magnets that are measured to have one of about 1 eV or more."}, "notes": ["The calculation keeps the crystal's symmetry, so it could miss a gap that needs orbitals or charges to order, or atoms to pair.", "Spin–orbit coupling, which is left out, can open a gap in a partly filled 4d or 5d shell.", "The remaining notes are on the crystal's structure and ground state.", "Without a U, r²SCAN+rVV10 can turn an insulating sulfide or selenide with moments into a metal, as r²SCAN did GaV₄S₈ in our tests, though most such metals had no gap in HSE06 either.", "r²SCAN+rVV10 can give a metal moments that are too large, or that the real one lacks, and can choose the wrong order."], "caution": "The crystal's structure or ground state is in some doubt; see the notes after the results.", "structure": {"cell": {"a": 3.34, "c": 19.221}, "sites": [["Nb", "1a", 0, 0, 0], ["Nb", "1b", "1/3", "2/3", 0.3204], ["V", "1a", 0, 0, 0.6468], ["Se", "1b", "1/3", "2/3", 0.5646], ["Se", "1b", "1/3", "2/3", 0.729], ["S", "1a", 0, 0, 0.2392], ["S", "1a", 0, 0, 0.4016], ["S", "1b", "1/3", "2/3", 0.0812], ["S", "1b", "1/3", "2/3", 0.9188]], "relaxed_in": "r²SCAN+rVV10", "starting_structure": "a calculated one from the Alexandria database"}, "values": {"band_gap_eV": 0.0}, "ground_state": {"method": "r²SCAN+rVV10", "program": "dft", "energy_above_hull_meV_per_atom": 68, "band_gap_eV": 0.0, "magnetic_order": "ferromagnetic", "kind_of_order_is_decided_in_this_method": false}, "notes_on_the_results": {"notes": ["It isn't counted as a half-metal in HSE06: the minority spin has a gap of 0.60 eV, but the Fermi level lies at or beyond its upper edge.", "The remaining notes are on the crystal's structure and ground state.", "The magnetic order is undecided, since the lowest states are too close to rank with confidence."]}, "run_times": {"this_property": ["HSE06 single point with band energies (9 atoms, 144 k-points, bands at 7 k-points, spin-polarised): 2.0 min on 16 vCPUs (AMD EPYC).", "HSE06 single point with band energies (9 atoms, 144 k-points, bands at 7 k-points, spin-polarised): 95 s on 32 vCPUs (AMD EPYC).", "PBEsol+U single point (9 atoms, 25 k-points, spin-polarised): 12 s on 4 vCPUs (AMD EPYC).", "PBEsol+U search for the lowest filling of the orbitals (9 atoms, 25 k-points, spin-polarised, light settings): 42 s on 4 vCPUs (AMD EPYC).", "PBEsol+U single point, 3 runs (9 atoms, 25 k-points, spin-polarised): 8 to 13 s each on 4 vCPUs (AMD EPYC), summing to 32 s.", "Together these used 88 vCPU-minutes."]}}